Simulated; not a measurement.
{"material": "MoSe₂ on WSe₂, parallel, in a vertical field", "series": ["MoSe₂ on WSe₂, parallel: the vertical field changes"], "method": "Plane-wave PAW DFT in VASP, for free-standing layers, in r²SCAN+rVV10, rev-vdW-DF2 and LDA at 380 eV and 12×12 k-points. Each method's structures were relaxed with no field or carriers, and their atoms are held, so only the electrons respond. A uniform field is applied across the layers, with a dipole correction. The stated field is the one in the vacuum, which is D/ε₀, and is positive upward. HSE06 gives single points on the r²SCAN+rVV10 structures, at 350 eV and 9×9 k-points. Levels are generalised Kohn–Sham ones, on the mesh and the lines of symmetry, or for HSE06 on its mesh and at the main method's edges and valleys. There is no spin or spin–orbit coupling. Each layer's type of structure is assumed, and it may never have been made in that form. The layers are strained to one lattice, with no moiré. The FFT grids are set by hand, so that compared runs share them, and VASP warns wherever one is under its accurate size.", "definitions": "A stacking's letters are its planes' sites from the bottom, with capitals for the anions and a space between layers. Two layers are parallel if the sites run the same way from the first plane of each to its second. In the eclipsed stacking the facing anions lie over each other, and the hollow ones are a third and two thirds of the cell's long diagonal from it. The bridge lies midway between the hollows. The potential's step is the electrostatic potential in the vacuum above less that below, and so is positive where the dipole points up. Here the applied field's own drop is taken out, so the step has the layers' own dipole and the induced one. The screened thickness is the step's slope against the field, which for a uniform slab is its thickness times 1 − 1/ε. A gap is null where it wasn't calculated, or where the vacuum's own levels come near the conduction edge. Each list runs over the stated points.", "known_errors": ["The response to a field wasn't checked against measurements. With no field, r²SCAN+rVV10's steps are 10% off measured ones in bilayers and 20% in thicker stacks, for BN and dichalcogenides. It puts MoS₂'s above those of WS₂, MoSe₂ and WSe₂, where the one study of all four puts it lowest.", "With the atoms held, the lattice's own response is missing.", "Band edges and gaps weren't checked against measurements. These methods' gaps, HSE06's included, are usually under a free layer's quasiparticle gap."], "fields_V_per_nm": [-2, -1, -0.4, 0, 0.4, 1, 2], "first hollow (AbA BcB)": {"potential's_step_mV": {"r²SCAN+rVV10": [-2303.7, -1193.1, -526.8, -83.0, 360.9, 1026.7, 2136.4], "LDA": [-2362.0, -1237.6, -562.9, -113.4, 336.1, 1010.5, 2134.5], "HSE06": [-2277.9, null, null, -73.3, null, null, 2130.9]}, "screened_thickness_A": {"r²SCAN+rVV10": 11.1, "LDA": 11.24, "HSE06": 11.02}, "gap_eV": {"r²SCAN+rVV10": [1.203, 1.27, 1.308, 1.332, 1.355, 1.387, 1.435], "LDA": [1.168, 1.189, 1.197, 1.202, 1.205, 1.207, 1.204], "HSE06": [1.534, null, null, 1.712, null, null, 1.826]}}, "second hollow (AbA CaC)": {"potential's_step_mV": {"r²SCAN+rVV10": [-2207.9, -1097.3, -431.1, 12.8, 456.7, 1122.6, 2232.6], "LDA": [-2226.4, -1101.8, -426.9, 22.7, 472.4, 1147.0, 2271.3], "HSE06": [-2186.8, null, null, 17.6, null, null, 2221.8]}, "screened_thickness_A": {"r²SCAN+rVV10": 11.1, "LDA": 11.24, "HSE06": 11.02}, "gap_eV": {"r²SCAN+rVV10": [1.131, 1.214, 1.255, 1.282, 1.307, 1.344, 1.398], "LDA": [1.1, 1.134, 1.153, 1.163, 1.173, 1.186, 1.202], "HSE06": [1.443, null, null, 1.657, null, null, 1.79]}}, "energies_meV_per_cell": {"the second hollow (AbA CaC) over the first hollow (AbA BcB)": {"r²SCAN+rVV10": [2.05, 1.55, 1.25, 1.05, 0.85, 0.55, 0.05], "LDA": [3.11, 2.42, 2.01, 1.74, 1.46, 1.05, 0.36]}, "the bridge over the first hollow (AbA BcB)": {"r²SCAN+rVV10": [15.77, 15.51, 15.35, 15.25, 15.14, 14.97, 14.69], "LDA": [21.05, 20.7, 20.48, 20.34, 20.18, 19.95, 19.54]}}, "r²SCAN+rVV10_structure_of_the_first_hollow": {"cell_A": [[2.8602, -1.6514, 0.0], [2.8602, 1.6514, 0.0], [0.0, 0.0, 24.0]], "fractional_positions": {"Se": "0.0000 0.0000 0.2933; 0.0000 0.0000 0.4322; 0.3333 0.3333 0.5683; 0.3333 0.3333 0.7067", "W": "0.3333 0.3333 0.3627", "Mo": "0.6667 0.6667 0.6375"}}, "run_times": ["r²SCAN+rVV10 relaxation in VASP, 8 runs (3 to 6 atoms): 43 to 362 s each on 8 vCPUs (AMD EPYC).", "r²SCAN+rVV10 relaxation in VASP, 5 runs (3 to 6 atoms): 89 to 322 s each on 16 vCPUs (AMD EPYC, Intel Xeon).", "r²SCAN+rVV10 single point and bands in a field in VASP, 12 runs (6 atoms): 73 to 248 s each on 16 vCPUs (AMD EPYC, Intel Xeon).", "r²SCAN+rVV10 single point and bands in VASP, 2 runs (6 atoms): 235 to 273 s each on 16 vCPUs (AMD EPYC).", "r²SCAN+rVV10 single point and bands in a field in VASP, 6 runs (6 atoms): 68 to 177 s each on 32 vCPUs (AMD EPYC, Intel Xeon).", "r²SCAN+rVV10 single point and bands in VASP (6 atoms): 130 s on 32 vCPUs (Intel Xeon).", "rev-vdW-DF2 relaxation in VASP, 11 runs (3 to 6 atoms): 31 to 220 s each on 8 vCPUs (AMD EPYC, Intel Xeon).", "rev-vdW-DF2 single point and bands in a field in VASP, 12 runs (6 atoms): 62 to 124 s each on 8 vCPUs (AMD EPYC, Intel Xeon).", "rev-vdW-DF2 single point and bands in VASP, 2 runs (6 atoms): 103 to 190 s each on 8 vCPUs (AMD EPYC, Intel Xeon).", "rev-vdW-DF2 single point and bands in a field in VASP, 6 runs (6 atoms): 67 to 105 s each on 16 vCPUs (AMD EPYC, Intel Xeon).", "rev-vdW-DF2 single point and bands in VASP (6 atoms): 94 s on 16 vCPUs (Intel Xeon).", "LDA relaxation in VASP, 11 runs (3 to 6 atoms): 19 to 316 s each on 8 vCPUs (AMD EPYC, Intel Xeon).", "LDA single point and bands in a field in VASP, 12 runs (6 atoms): 57 to 108 s each on 8 vCPUs (AMD EPYC, Intel Xeon).", "LDA single point and bands in VASP, 2 runs (6 atoms): 112 to 169 s each on 8 vCPUs (AMD EPYC).", "LDA single point and bands in a field in VASP, 6 runs (6 atoms): 61 to 92 s each on 16 vCPUs (AMD EPYC, Intel Xeon).", "LDA single point and bands in VASP (6 atoms): 89 s on 16 vCPUs (AMD EPYC).", "HSE06-D3(BJ) single point in VASP, 6 runs (6 atoms): 712 to 2,010 s each on 32 vCPUs (AMD EPYC, Intel Xeon)."]}